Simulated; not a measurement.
{"formula": "C3H5ClCu2N4S", "space_group": "C2/c", "property": "spin–orbit splittings at the band edges", "method": {"name": "r²SCAN with spin–orbit coupling", "program": "dft", "known_error": "In our tests on 11 semiconductors with no atom heavier than tellurium, r²SCAN's split-off energies were typically 5% under the measured ones (in Carrier and Wei, arXiv:cond-mat/0403409), while its gaps are usually too narrow, and its spin splittings have had only one test against measurement (Sakano et al., arXiv:1205.3005)."}, "notes": ["The bands, and so the gap, were made self-consistent with spin–orbit coupling, with no atom moved.", "The crystal has an inversion, which with time reversal keeps every level twofold, so no band's spins are split.", "Coordinates of k are in the reciprocal axes of the conventional cell.", "The remaining notes are on the crystal's structure and ground state.", "r²SCAN+rVV10 puts Cu's and Ag's filled d levels too high, so such a compound's gap is typically 0.6 to 1.1 eV too narrow, and can close."], "values": {"r²SCAN_gap_without_the_coupling_eV": 2.35, "r²SCAN_gap_with_the_coupling_eV": 2.33, "valence_top_at": "zone-boundary point k = (1, 0, 0)", "conduction_bottom_at": "zone-boundary point k = (0.5, 0.5, 0)", "valence_spin_splitting_meV": 0, "valence_spin_splitting_coefficient_α_eV_Å": 0, "conduction_spin_splitting_meV": 0, "conduction_spin_splitting_coefficient_α_eV_Å": 0}, "structure": {"cell": {"a": 11.036, "b": 8.22, "c": 17.183, "beta": 103.38}, "sites": [["Cu", "8f", 0.1373, 0.1174, 0.0045], ["Cu", "8f", 0.1432, 0.2356, 0.8131], ["C", "8f", 0.0857, 0.4178, 0.3812], ["C", "8f", 0.0869, 0.2345, 0.3844], ["C", "8f", 0.1907, 0.0673, 0.6599], ["N", "8f", 0.0121, 0.1712, 0.6539], ["N", "8f", 0.0146, 0.1198, 0.582], ["N", "8f", 0.1258, 0.0502, 0.584], ["N", "8f", 0.1222, 0.1416, 0.7042], ["H", "8f", -0.0087, 0.4665, 0.3654], ["H", "8f", 0.0328, 0.1819, 0.3287], ["H", "8f", 0.0452, 0.1958, 0.4331], ["H", "8f", 0.1342, 0.4737, 0.4374], ["H", "8f", 0.1813, 0.1852, 0.3962], ["S", "8f", 0.1562, 0.4954, 0.3022], ["Cl", "8f", 0.2096, 0.3589, 0.0761]], "relaxed_in": "r²SCAN+rVV10", "starting_structure": "a measured one from the Crystallography Open Database"}, "ground_state": {"method": "r²SCAN+rVV10", "program": "dft", "energy_above_hull_meV_per_atom": 300, "magnetic_order": "none"}, "notes_on_the_results": {"notes": ["Without the coupling, neither edge is a threefold level that lies clear of the other bands, so no split-off energy is given."]}, "run_times": {"this_property": ["r²SCAN single point, 2 runs (64 atoms): 9 s (15 k-points) and 20 s (64 k-points) on 16 vCPUs (AMD EPYC).", "r²SCAN single point with band energies, 2 runs (64 atoms, 15 k-points): 29 s (bands at 58 k-points) and 33 s (bands at 59 k-points) on 16 vCPUs (AMD EPYC).", "r²SCAN+SOC single point with band energies (64 atoms, 15 k-points, with a search for the band edges over many further k-points): 59 s on 16 vCPUs (AMD EPYC).", "Together these used 40 vCPU-minutes."]}}